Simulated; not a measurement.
{"material": "amorphous B₅₅Al₂₄Ge₁₂Si₉ oxide", "nominal_atomic_percent": {"Al": 9.21, "B": 21.11, "Ge": 4.61, "O": 61.61, "Si": 3.45}, "how_its_cells_were_made": "The learned potential PET-MAD-S 1.6 cooled 6 melts of about 99 atoms (starting temperature 3300 to 3800 K) at 90 to 100 K/ps, with its pressure corrected to DFT's, to 45% of their starting temperature, and then to 300 K in a few ps. VASP, in r²SCAN+rVV10 without spin, then relaxed each glass's atoms and volume at 0 K. Springs kept the hot anions from pairing. So fast a quench leaves more disorder than a real glass has, and the composition may really crystallise or unmix.", "cell": "Number 2 of 6. One cell's values scatter about the glass's.", "atoms_in_the_cell": {"Al": 9, "B": 21, "Ge": 4, "O": 61, "Si": 4}, "structure": {"method": "A learned potential's quench, last relaxed in r²SCAN+rVV10 by our DFT code.", "cubic_cell_side_angstrom": 10.942, "positions_angstrom": {"Al": [[10.22, 2.9, 10.26], [8.94, 5.21, 8.72], [1.34, 2.11, 2.67], [1.66, 4.47, 0.23], [7.9, 3.66, 0.26], [2.11, 1.83, 9.68], [10.57, 4.3, 2.16], [4.95, 2.14, 0.06], [5.95, 4.57, 1.93]], "B": [[2.55, 8.95, 3.94], [6.47, 4.42, 7.51], [8.53, 2.02, 5.41], [3.39, 7.0, 5.36], [4.83, 9.03, 3.03], [5.35, 6.57, 2.95], [8.01, 8.34, 7.07], [9.65, 6.8, 2.3], [0.32, 0.84, 0.38], [0.87, 6.87, 1.51], [1.74, 0.93, 5.35], [9.84, 0.52, 2.5], [10.51, 3.39, 4.87], [6.85, 2.38, 8.97], [3.18, 2.86, 4.73], [2.66, 0.45, 7.48], [3.02, 4.74, 6.14], [4.82, 10.3, 8.09], [3.87, 2.69, 2.43], [10.26, 7.84, 6.25], [5.68, 0.09, 1.85]], "Ge": [[7.32, 0.14, 7.41], [7.79, 6.81, 0.25], [5.54, 6.77, 7.12], [0.56, 5.37, 6.77]], "O": [[10.19, 1.19, 10.59], [3.21, 3.39, 5.95], [8.2, 9.59, 7.59], [0.38, 4.4, 5.3], [6.43, 3.1, 7.88], [4.0, 3.2, 3.72], [6.79, 7.89, 6.65], [3.69, 2.37, 9.93], [2.08, 1.97, 4.45], [7.39, 1.13, 8.86], [1.29, 3.63, 1.77], [9.66, 5.58, 2.89], [7.8, 2.37, 4.31], [8.19, 0.94, 6.15], [3.5, 10.56, 8.19], [6.64, 8.05, 10.83], [9.12, 7.52, 6.95], [5.6, 10.89, 7.12], [3.06, 5.39, 10.85], [0.5, 5.71, 0.85], [6.99, 5.21, 0.55], [3.64, 9.58, 3.4], [2.99, 1.76, 2.1], [8.52, 7.36, 1.73], [0.4, 7.03, 6.23], [5.2, 7.78, 3.5], [9.61, 3.59, 0.87], [2.73, 0.41, 6.09], [0.16, 0.86, 1.89], [9.84, 10.53, 3.48], [2.18, 7.3, 1.54], [5.35, 0.57, 0.66], [1.56, 0.69, 10.91], [2.59, 7.76, 4.58], [4.65, 6.19, 1.75], [7.53, 5.23, 7.73], [4.03, 7.95, 10.8], [0.99, 3.29, 10.02], [5.41, 9.5, 9.04], [4.18, 7.55, 6.32], [8.77, 3.62, 9.56], [9.63, 2.79, 5.72], [3.35, 5.63, 5.16], [2.24, 5.14, 7.2], [10.84, 7.53, 2.19], [6.12, 5.56, 3.36], [1.36, 9.6, 3.78], [10.68, 2.98, 3.54], [0.46, 0.48, 5.3], [7.2, 3.2, 1.93], [5.34, 6.88, 8.84], [10.27, 9.01, 5.52], [4.71, 3.3, 1.49], [8.71, 1.12, 2.11], [6.52, 2.77, 10.29], [10.51, 4.98, 8.08], [8.88, 6.46, 9.92], [1.79, 1.27, 8.07], [5.41, 5.03, 6.86], [5.64, 9.69, 2.18], [6.16, 0.92, 2.87]], "Si": [[7.45, 1.87, 2.84], [3.45, 6.71, 0.71], [0.02, 10.04, 4.54], [5.34, 8.13, 9.87]]}}, "density": {"method": "The volume that VASP's r²SCAN+rVV10 gave after the learned potential's quench.", "known_error": "It was 4% from the measured density (root mean square) in 45 oxide glasses and dense films.", "g_per_cm3": 2.34}, "thermal_conductivity": {"method": "Calculated by the harmonic theory of Allen and Feldman, in r²SCAN+rVV10 without spin, by our plane-wave PAW DFT code. That relaxed the cell's atoms again at its volume, to 0.003 eV/Å, and found its force constants by perturbation theory, at 500 eV and Γ. They were interpolated to 4×4×4 wavevectors, with the long-ranged forces of the Born charges. A mode's diffusivity sums its couplings to the others by the heat flux, and we gave that sum's delta function a Gaussian's standard deviation of 1.8 meV, which is four spacings of the lower half of the modes. The modes have Bose–Einstein statistics, and the structure is frozen at every temperature. Anharmonicity, the long free paths of sound waves, any electrons' heat and a film's interfaces are left out.", "known_error": "It usually reads low, and it failed its check on films. For about 55 bulk oxide glasses at room temperature, it gave a median 0.8 of the measured value, and 0.65 to 1.1 for eight in ten. About a quarter of those were measured as diffusivities, which we multiplied by our own heat capacities. For 19 oxide and nitride films the median was 0.8 too, but that range was 0.5 to 1.6, and it predicted the changes between one laboratory's films no better than assuming none. In–Zn and In–Ga–Zn oxides read 0.45 to 0.75, and no oxide of Hf or Zr could be checked. Other temperatures are nearly unchecked, and the cold values can be much lower still, as Si₃N₄'s was at 100 K.", "at_300_k_w_per_m_k": 0.557, "along_x_y_and_z_at_300_k_w_per_m_k": [0.663, 0.548, 0.46], "by_temperature_w_per_m_k": {"100 K": 0.285, "150 K": 0.382, "200 K": 0.455, "250 K": 0.512, "300 K": 0.557, "400 K": 0.624, "500 K": 0.67, "600 K": 0.703}}, "dielectric_response": {"method": "Perturbation theory in r²SCAN+rVV10 by our DFT code, on a shifted 2×2×2 mesh, with the ions' part from the harmonic modes at Γ. One soft mode can dominate that part in a cell.", "known_error": "These weren't themselves checked against measurements. In 356 oxide cells both constants were a median 2% above those of a method in VASP, whose static constant erred by about 25% against measured oxides. That one was 1.6 to 1.8 times too high for five of nine films with much La or Zr, and only 0.4 to 0.6 of the four highest measured constants, those of Nb₂O₅, SrTa₂O₆, LaLuO₃ and a bismuth borate.", "electronic_dielectric_constant": 2.27, "static_dielectric_constant": 4.31, "mean_born_charges_e": {"Al": 2.61, "B": 2.21, "Ge": 3.24, "O": -1.57, "Si": 3.28}}, "run_times": ["r²SCAN+rVV10 relaxation, perturbation theory with a field and Allen–Feldman sums in our DFT code (99 atoms): 378 s on 16 vCPUs (AMD EPYC)."]}